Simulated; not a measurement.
{"formula": "HfZrAl6", "space_group": "I4mm", "property": "Bader charges", "method": {"name": "r²SCAN, with Bader's analysis of the density", "program": "our DFT code", "known_error": "In our tests on over 100 crystals, our DFT code's and VASP's mean charges of an element differed by 0.01 e in the median, and by about 0.3 e at most, in perchlorates, where our DFT code's match a calculation with all the electrons."}, "notes": ["Sites are numbered by element in the order of the structure's list, and are given only where an element's atoms differ by 0.05 e or more.", "A Bader charge is not an oxidation state: in a salt it's usually smaller, and in an alloy it also counts how the atoms share the space.", "Our own script averages the atoms' charges, and gives any maximum of the density on a bond between two like atoms of a non-metal or metalloid to those atoms.", "Electrons between the atoms, as in an electride, count as an atom's unless the density has a maximum there.", "The values leave out spin–orbit coupling."], "structure": {"cell": {"a": 3.987, "c": 17.155}, "sites": [["Hf", "2a", 0, 0, 0], ["Zr", "2a", 0, 0, 0.2382], ["Al", "2a", 0, 0, 0.4939], ["Al", "2a", 0, 0, 0.7445], ["Al", "4b", 0, 0.5, 0.1183], ["Al", "4b", 0, 0.5, 0.3702]], "relaxed_in": "r²SCAN", "starting_structure": "a calculated one from the Open Quantum Materials Database"}, "values": {"mean_charges_e": {"Hf": 0.71, "Zr": 0.82, "Al": -0.26}, "charges_of_unlike_sites_e": {"Al1": -0.23, "Al2": -0.26, "Al3": -0.32, "Al4": -0.2}, "mean_basin_volumes_Å3": {"Hf": 17.1, "Zr": 16.5, "Al": 17.1}}, "ground_state": {"method": "r²SCAN", "program": "our DFT code", "energy_above_hull_meV_per_atom": 0, "magnetic_order": "none"}, "run_times": {"this_property": ["Our DFT code, r²SCAN single point with Bader charges (8 atoms, 675 k-points): 21 s on 4 vCPUs (AMD EPYC)."]}}